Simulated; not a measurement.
{"formula": "AgCuIn2Te2Se2", "space_group": "C2", "property": "piezoelectric response", "method": {"name": "r²SCAN+rVV10, from the Berry phases and stresses of strained cells, the Born charges and the vibrations at Γ, at 0 K, with the response to a field in r²SCAN", "program": "dft", "known_error": "In our tests of r²SCAN on three crystals like wurtzite, d₃₃ was 2 to 20% from the measured one, and a soft crystal's coefficients, or those whose electrons' and atoms' parts largely cancel, can be much further off."}, "notes": ["The coefficients are the independent ones of one domain, in Voigt's notation, with x along a and y in the plane of a and b. e is for a held strain, and d for a free crystal.", "The values leave out spin–orbit coupling.", "The remaining notes are on the crystal's structure and ground state.", "The ground state's two gaps alone don't show whether spin–orbit coupling has inverted the bands.", "r²SCAN+rVV10 puts Cu's and Ag's filled d levels too high, so such a compound's gap is typically 0.6 to 1.1 eV too narrow, and can close.", "With spin–orbit coupling a gap in r²SCAN+rVV10 is usually too narrow, unless the bands are inverted, so it needn't be nearer the real one than the gap without."], "caution": "Some of these results are doubtful; see the notes after them.", "structure": {"cell": {"a": 8.601, "b": 12.203, "c": 6.131, "beta": 134.63}, "sites": [["Ag", "2a", 0, 0, 0], ["Cu", "2b", 0, 0.2774, 0.5], ["In", "2a", 0, 0.5085, 0], ["In", "2b", 0, 0.7693, 0.5], ["Te", "4c", 0.2244, 0.1469, 0.961], ["Se", "4c", 0.2337, 0.384, 0.4908]], "relaxed_in": "r²SCAN+rVV10", "starting_structure": "a calculated one from the Materials Project"}, "values": {"largest_longitudinal_e_C_per_m2": null, "largest_longitudinal_d_pC_per_N": null, "largest_shear_d_pC_per_N": null, "size_of_hydrostatic_d_pC_per_N": null, "largest_longitudinal_g_mV_m_per_N": null, "largest_thickness_coupling_k2_percent": null, "largest_shear_thickness_coupling_k2_percent": null, "largest_clamped_film_e31f_C_per_m2": null, "largest_harvesting_figure_GPa": null, "e_C_per_m2": null, "d_pC_per_N": null}, "ground_state": {"method": "r²SCAN+rVV10", "program": "dft", "energy_above_hull_meV_per_atom": 26, "magnetic_order": "none"}, "notes_on_the_results": {"notes": ["The numbers that follow are only as calculated, and are too unsure to count as results. In r²SCAN+rVV10 the least direct gap is only 0.23 eV, under our limit of 0.3 eV, below which the response to a field may not be converged.", "Piezoelectric stress coefficients, with x along a and y in the plane of a and b: e₁₄ = −0.02, e₁₆ = 0.11, e₂₁ = 0.07, e₂₂ = 0.02, e₂₃ = −0.08, e₂₅ = −0.01, e₃₄ = −0.10 and e₃₆ = 0.02 C/m². Strain coefficients, for a free crystal, as calculated but too unsure to count: d₁₄ = −0.6, d₁₆ = 4.5, d₂₁ = 1.2, d₂₂ = 0.7, d₂₃ = −1.7, d₂₅ = −0.4, d₃₄ = −4.6 and d₃₆ = 0.6 pC/N.", "Elastic constants, with the atoms free and no field: C₁₁ = 79.7, C₁₂ = 45.6, C₁₃ = 31.1, C₂₂ = 67.0, C₂₃ = 47.1, C₃₃ = 85.0, C₄₄ = 21.4, C₅₅ = 10.0, C₆₆ = 24.1, C₁₅ = −0.3, C₂₅ = −0.2, C₃₅ = 0.6 and C₄₆ = −0.5 GPa.", "The longitudinal e is largest in size along (x, y, z) = (0.80, 0.60, 0.00), at +0.12 C/m². Of that, −0.73 comes from the electrons with the atoms held, and +0.85 from the atoms' shifts.", "A plate's most nearly longitudinal thickness vibration has a coupling k² of up to 0.1%, with the plate's normal along (x, y, z) = (0.80, 0.59, 0.00). Along it, the static permittivity with the cell held is 13.9, and the stiffness against stretching is 85 GPa. A shear thickness vibration's k² is up to 0.4%, with the normal along a. Its motion is along (x, y, z) = (0.00, 1.00, 0.00), with an e of 0.11 C/m² in size and a stiffness at zero field of 24.1 GPa. The static permittivity along that normal is 13.8.", "In a film that its substrate holds in the plane, the transverse coefficient e₃₁,f, which is the charge on its faces for a stretch in the plane, is up to 0.12 C/m² in size, with the film's normal along (x, y, z) = (0.69, 0.00, 0.73). With that normal, e₃₁,f is −0.12 C/m² for a stretch along (x, y, z) = (−0.52, 0.71, 0.48), against +0.12 for one across that. Of the −0.12, +0.58 comes from the electrons with the atoms held, and −0.70 from the atoms' shifts. The harvesting figure e₃₁,f²/ε is up to 0.1 GPa, with the normal along (x, y, z) = (0.04, 0.56, 0.82), where the film's relative permittivity is 13.8.", "In size, the largest longitudinal d is 2.4 pC/N, along (x, y, z) = (0.79, 0.62, 0.00). The largest voltage coefficient g of a plate with electrodes on its faces, which is d over the free crystal's permittivity, both along its normal, is 19.1 mV m/N, along (x, y, z) = (0.79, 0.61, 0.00). The largest shear coefficient of any cut is 5.2 pC/N in size, with the field along (x, y, z) = (0.71, 0.00, 0.71), and the shear in the plane normal to the field. The hydrostatic coefficient, which is the polarisation that an equal pressure on all sides gives, is 0.2 pC/N in size. For a field along the polar axis, in whichever sense gives the larger result, the least of the three principal strain coefficients is −1.2 pC/N.", "The electrons' and the atoms' parts largely cancel, so e and the figures that follow from it are rough."]}, "run_times": {"this_property": ["r²SCAN+rVV10 finite-difference Γ-point phonons with their ground state (8 atoms, 189 k-points): 12 s on one H100 GPU.", "r²SCAN DFPT permittivity and Born charges with their ground state (8 atoms, 189 k-points, 825-point k-mesh for the density and further k-points of its own for the field's response): 4.6 min on 16 vCPUs (Intel Xeon).", "r²SCAN+rVV10 single point with Berry-phase polarisation, 9 runs (8 atoms, 8×8×8 k-mesh): 82 s to 4.6 min each on 16 vCPUs (AMD EPYC), summing to 21 min.", "Together these used 6.9 vCPU-hours and 12 s of an H100."]}}